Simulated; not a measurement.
{"formula": "RbMg2PuCl8", "space_group": "P-1", "property": "magnetic ground state among collinear orders", "method": {"name": "r²SCAN+rVV10", "program": "dft", "known_error": "On compounds of Ce, Yb and the actinides in our tests, it told rightly whether a magnet has a net moment or is an antiferromagnet in 29 of 41, and gave moments to 30 of 43 that have no magnetic order."}, "notes": ["The moments are spins alone, and a site's is that within a sphere whose radius is about 0.4 of its atom's shortest bond.", "The values with spin–orbit coupling rest on a further run, with no atom moved and the spins started along c. All the others leave it out. A small change in an actinide's spin doesn't show that the coupling matters little.", "A partly filled 5f shell has several states in r²SCAN, and a calculation can end in one that is up to 0.1 eV per atom above the lowest, with another gap and another ranking of the magnetic orders.", "The moments on plutonium are the spins alone, without the orbital moment, which opposes the spin and is usually as large or larger. The real moments on plutonium, and their order, may be quite different, or they may vanish. With five 5f electrons plutonium's real moment is about 1 μB at most, and with six it is zero, so a larger spin here doesn't mean a larger real moment.", "r²SCAN puts the filled 5f levels of plutonium too high and the empty ones too low, so the real gap may be much wider than r²SCAN's, as it was by 1.5 to 2 eV in our tests of three dioxides.", "With spin–orbit coupling a gap in r²SCAN+rVV10 is usually too narrow, so it needn't be nearer the real one than the gap without."], "caution": "Some of these results are doubtful; see the notes after them.", "values": {"magnetic_order": "ferromagnetic", "kind_of_order_is_decided_in_this_method": false, "net_moment_μB_per_formula_unit": 5.0, "magnetisation_T": 0.17, "site_moments_μB": {"Pu": 4.7}, "with_spin_orbit": {"sizes_of_spin_moments_μB": {"Pu": 4.53}, "net_spin_moment_μB_per_formula_unit": 4.85}, "without_it_on_the_same_k_points": {"sizes_of_spin_moments_μB": {"Pu": 4.7}, "net_spin_moment_μB_per_formula_unit": 5.0}, "list_of_orders": [{"order": "spins opposed in none of the Pu–Pu pairs at 6.18 Å, all at 6.51 Å and all at 8.95 Å", "energy_meV_per_magnetic_atom": -1.0}, {"order": "spins opposed in none of the Pu–Pu pairs at 6.18 Å, none at 6.51 Å and all at 8.95 Å", "energy_meV_per_magnetic_atom": -0.5}, {"order": "spins opposed in all of the Pu–Pu pairs at 6.18 Å, all at 6.51 Å and all at 8.95 Å", "energy_meV_per_magnetic_atom": -0.3}, {"order": "spins opposed in none of the Pu–Pu pairs at 6.18 Å, all at 6.51 Å and none at 8.95 Å", "energy_meV_per_magnetic_atom": -0.3}, {"order": "parallel spins", "energy_meV_per_magnetic_atom": 0}]}, "structure": {"cell": {"a": 6.179, "b": 6.513, "c": 8.951, "alpha": 74.91, "beta": 78.84, "gamma": 79.49}, "sites": [["Rb", "1a", 0, 0, 0], ["Mg", "2i", 0.4715, 0.46, 0.2126], ["Pu", "1b", 0, 0, 0.5], ["Cl", "2i", 0.1487, 0.6812, 0.7442], ["Cl", "2i", 0.2386, 0.7681, 0.2947], ["Cl", "2i", 0.3215, 0.2442, 0.4683], ["Cl", "2i", 0.401, 0.2719, 0.0344]], "relaxed_in": "r²SCAN+rVV10", "starting_structure": "a calculated one from the Alexandria database"}, "ground_state": {"method": "r²SCAN+rVV10", "program": "dft", "energy_above_hull_meV_per_atom": 105}, "notes_on_the_results": {"notes": ["By their coarse meshes of k-points, the list's energies can be several meV off.", "The magnetic order is undecided, since the lowest states are too close to rank with confidence. One of them has opposed spins and no net moment, and the values are for another.", "This is the lowest state found from eight collinear starts. The list's distances and energies, per Pu, are from rougher runs with fewer k-points, on the structure relaxed from parallel spins. With the full k-points, and relaxed only where that promised a gain, the best other state lies 0.1 meV per Pu higher. The list leaves out further states, from 0.0 up."]}}